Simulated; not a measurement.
{"formula": "CsRbIn2Br8", "space_group": "I-4", "property": "electric field gradients and quadrupole couplings", "method": {"name": "r²SCAN+rVV10", "program": "dft", "known_error": "In our tests on 74 crystals, 83 quadrupole couplings of various elements lay typically 10% from the measured ones, and within 25% four times in five, though small ones can be far off."}, "notes": ["The gradients are for atoms at rest. Vzz is the tensor's principal value of largest size. A coupling is the size of eQVzz/h, for the isotope's tabulated quadrupole moment Q (Stone, IAEA, INDC(NDS)-0833, 2021). A site's number counts its element's sites in the structure's order.", "Spin–orbit coupling is left out, which can move the gradients at and beside In. In our tests it moved some heavy elements' by next to nothing, and Bi's in Bi₂Se₃ by over half.", "The remaining notes are on the crystal's structure and ground state.", "The gap of a halide in r²SCAN+rVV10 is typically 25 to 35% too narrow, by our tests."], "structure": {"cell": {"a": 7.43, "c": 16.651}, "sites": [["Cs", "2a", 0, 0, 0], ["Rb", "2c", 0, 0.5, 0.25], ["In", "2b", 0, 0, 0.5], ["In", "2d", 0, 0.5, 0.75], ["Br", "8g", 0.1468, 0.2379, 0.4136], ["Br", "8g", 0.1583, 0.7366, 0.8328]], "relaxed_in": "r²SCAN+rVV10", "starting_structure": "a calculated one from the Alexandria database"}, "values": {"sites": {"Cs": {"Vzz_1e21_V_per_m2": 0.159, "asymmetry": 0.0, "isotope": "133Cs", "quadrupole_coupling_size_MHz": 0.013, "highest_NQR_line_MHz": 0.003}, "Rb": {"Vzz_1e21_V_per_m2": 0.37, "asymmetry": 0.0, "isotope": "87Rb", "quadrupole_coupling_size_MHz": 1.19, "highest_NQR_line_MHz": 0.593}, "In1": {"Vzz_1e21_V_per_m2": 0.66, "asymmetry": 0.0, "isotope": "115In", "quadrupole_coupling_size_MHz": 12.3, "highest_NQR_line_MHz": 2.05}, "In2": {"Vzz_1e21_V_per_m2": 2.79, "asymmetry": 0.0, "isotope": "115In", "quadrupole_coupling_size_MHz": 52.1, "highest_NQR_line_MHz": 8.68}, "Br1": {"Vzz_1e21_V_per_m2": 37.3, "asymmetry": 0.04, "Vzz_axis": "towards a neighbouring In", "isotope": "79Br", "quadrupole_coupling_size_MHz": 279, "highest_NQR_line_MHz": 139}, "Br2": {"Vzz_1e21_V_per_m2": 36.9, "asymmetry": 0.1, "Vzz_axis": "towards a neighbouring In", "isotope": "79Br", "quadrupole_coupling_size_MHz": 275, "highest_NQR_line_MHz": 138}}}, "ground_state": {"method": "r²SCAN+rVV10", "program": "dft", "energy_above_hull_meV_per_atom": 37, "magnetic_order": "none"}, "notes_on_the_results": {"notes": ["By Löwdin's projections, Br1's p orbital along the axis of Vzz holds 1.59 electrons, and the two across it 1.91 each on average; Br2's p orbital along the axis of Vzz holds 1.58 electrons, and the two across it 1.91 each on average. These counts move charge from anions to cations, so they compare only between sites with like neighbours, and to about 0.03 electron. In our tests such counts followed large changes of a gradient, but not always those of about 10%."]}, "run_times": {"this_property": ["r²SCAN+rVV10 single point with electric field gradients (12 atoms, 75 k-points): 69 s on 4 vCPUs (Intel Xeon).", "r²SCAN+rVV10 single point (12 atoms, 75 k-points): 77 s on 4 vCPUs (Intel Xeon).", "Together these used 9.7 vCPU-minutes."]}}